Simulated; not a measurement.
{"formula": "Ba2SrWO6", "space_group": "C2/m", "property": "point defect", "of": {"defect": "N on O's site", "site": ["O", "8j", 0.0404, 0.2749, 0.3233]}, "method": {"name": "r²SCAN supercell at one k-point, searched from several starting structures in PBEsol, relaxed in VASP, given its energies by single points in our DFT code, corrected for its size, and set against HSE06's band edges", "program": "VASP 6.6.1 for the supercells' structures, with our DFT code for their energies, our DFT code for the band edges and the permittivity, and pydefect 0.10.1 for the correction", "known_error": "Twenty-four acceptors' levels were 0.26 eV from measured ones on average, and mostly too deep; formation energies were 0.5 eV off for Schottky and Frenkel pairs, nearly all in halides, and a like calculation of neutral oxygen vacancies was 0.8 eV off. All those tests but the oxygen vacancies' had VASP's energies for the supercells, and not our DFT code's. The cells weren't relaxed again in our DFT code, which would usually change the energies only slightly. A capture's relaxation and emission peak are more sensitive to that."}, "notes": ["The remaining notes are on the crystal's structure and ground state.", "In a wide-gap oxide of Ti, V, Nb, Ta, Mo or W, the gap in r²SCAN is typically 0 to 15% below the measured edge of absorption, by our tests."], "caution": "Some of these results are doubtful; see the notes after them.", "structure": {"cell": {"a": 10.444, "b": 6.036, "c": 6.138, "beta": 125.03}, "sites": [["Ba", "4i", 0.2477, 0, 0.7409], ["Sr", "2a", 0, 0, 0], ["W", "2d", 0, 0.5, 0.5], ["O", "4i", 0.2815, 0, 0.2089], ["O", "8j", 0.0404, 0.2749, 0.3233]], "relaxed_in": "r²SCAN", "starting_structure": "a calculated one from the Materials Project"}, "values": {"host_band_gap_eV": 4.3, "stable_charges": [3, 2, 1, -1], "transition_levels": [{"charges": "+3/+2", "above_valence_band_eV": null, "below_conduction_band_eV": null}, {"charges": "+2/+1", "above_valence_band_eV": 1.84, "below_conduction_band_eV": 2.45}, {"charges": "+1/-1", "above_valence_band_eV": 2.04, "below_conduction_band_eV": 2.26}], "formation_energy_with_fermi_level_at_valence_band_top_eV": {"+3": null, "+2": null, "+1": -0.12, "0": 2.17, "-1": 3.96}, "formation_energy_with_fermi_level_in_mid_gap_eV": 1.81, "growth_for_these_energies": {"favours_the_defect": "most", "chemical_potentials_from_elements_at_0_K_eV": {"N": -1.03, "O": -4.09}, "in_equilibrium_with": ["N₂ gas at 1000 K and 1 bar", "solid SrO from the Materials Project", "solid Ba₃WO₃N₂ from our own calculations", "solid Sr₂W₂O₃N₃ from our own calculations"]}, "unpaired_electrons": {"+3": null, "+2": null, "+1": 0, "-1": 0}, "capture_of_a_carrier": {"charge_before": 0, "captures": "electron", "zero_phonon_line_eV": 2.51, "relaxation_energy_eV": null, "mean_phonon_energy_meV": null, "huang_rhys_factor": null, "classical_barrier_to_nonradiative_capture_eV": null, "emission_peak_if_radiative_eV": null, "emission_width_at_300_K_eV": null}}, "ground_state": {"method": "r²SCAN", "program": "our DFT code", "energy_above_hull_meV_per_atom": 0, "magnetic_order": "none"}, "notes_on_the_results": {"notes": ["Charges from +3 to −1 were calculated, in a supercell of 60 atoms whose images lie 10.4 Å apart. There, at one mean-value k-point, away from Γ, VASP relaxed 17 defect structures with PBEsol, and then, with r²SCAN, the best at each charge that the defect held. A relaxation stops, often at its first step in the second functional, once it is predicted to gain under 4 meV more in the first or 8 meV in the second, and that gain is counted. One that runs out of steps may have up to 50 meV left. The size correction (after Kumagai and Oba) uses a static permittivity of 19 to 31 by axis. Of two sites it is on the one that is lowest at a charge of −1, by 0.01 eV in PBEsol. Its other charges were started only there, and on another site its levels may differ.", "Aligned by the mean electrostatic potential, HSE06's valence-band top lies 0.72 eV below r²SCAN's, and its conduction-band bottom 0.35 eV above r²SCAN's, whose gap is 3.23 eV with the supercell's settings. These values leave out spin–orbit coupling, which narrows the ground state's gap by 0.02 eV. Unless it is said below, a deep level stays put while those edges move, so its depth changes by that edge's shift.", "The formation energies and levels are from single points in our DFT code with r²SCAN, at the same k-point, on the structures that VASP relaxed: the perfect cell's and the defect's at charges of +3, +2, +1, 0 and −1. The elements' energies are our DFT code's too, as the chemical potentials are. The structures, the spins, the orbitals that decide which states count and the relaxation that follows a capture are VASP's. So are r²SCAN's own gap and band edges above, and the energy by which the perfect crystal traps a carrier, which therefore compares only roughly with the energies here.", "The level (+1/−1) takes more than one electron at once (negative U), and there the charge 0 lies 0.25 eV higher.", "At a charge of −1, it has 1 W at 1.82 Å, 1 Sr at 2.47 Å and 2 Ba at 2.82 Å, where O had 1 W at 1.93 Å, 1 Sr at 2.43 Å and 2 Ba at 2.76 to 2.81 Å. At a charge of +1, it has 1 O at 1.50 Å, 1 W at 1.94 Å and 1 Sr at 2.57 Å, where O had 1 W at 1.93 Å, 1 Sr at 2.43 Å and 2 Ba at 2.76 to 2.81 Å (of which 2 Ba are now 3.49 to 3.76 Å away), and lies 0.9 Å off the site. At a charge of +2, with one unpaired electron and 62% of the atoms' spin on one N, it has 1 O at 1.36 Å and 1 W at 2.06 Å, where O had 1 W at 1.93 Å, 1 Sr at 2.43 Å and 2 Ba at 2.76 to 2.81 Å (of which 2 Ba are now 3.63 to 3.93 Å away and 1 Sr is now 2.66 Å away), and lies 1.0 Å off the site. At a charge of +3, it has 2 O at 1.42 to 1.51 Å and 1 W at 2.00 Å, where O had 1 W at 1.93 Å, 1 Sr at 2.43 Å and 2 Ba at 2.76 to 2.81 Å (of which 2 Ba are now 3.18 to 4.06 Å away and 1 Sr is now 2.76 Å away), and lies 1.0 Å off the site, and 2 O atoms have moved 0.7 Å towards the defect's site.", "At a charge of 0 the defect can capture an electron from the conduction-band bottom, which frees 2.51 eV. The energy that the atoms then give to phonons is too sensitive to the small forces that were left on the initial structure, so it isn't given, and nor is what follows from it. Any error in HSE06's gap passes into these energies. This capture is at the level (0/−1), 1.79 eV above the valence-band top and 2.51 eV below the conduction-band bottom. That isn't among the levels above, since the state at a charge of 0 misses being stable by 0.25 eV where it comes nearest. In that state, with one unpaired electron and 60% of the atoms' spin on one N, it has 1 W at 1.95 Å, 1 Sr at 2.51 Å and 2 Ba at 2.95 Å, where O had 1 W at 1.93 Å, 1 Sr at 2.43 Å and 2 Ba at 2.76 to 2.81 Å. The electron is taken from its band's edge, though by this method it first traps itself in this crystal, by 0.21 eV, which would lower the zero-phonon line by as much.", "At a charge of +3 at least one starting structure didn't settle, or rearranged the whole cell, and is left out.", "N₂ and O₂ are taken as no richer than at 1000 K and 1 bar, and all else is at 0 K. With the Fermi level near enough to the valence-band top, or less than 0.34 eV below the conduction-band bottom, its energy is below zero, so it would form until it had pushed the Fermi level back.", "By this method, the last hole at a charge of +3 is bound hardly more deeply, if at all, than one that traps itself in the perfect crystal, which gains 0.81 eV with its self-interaction avoided. So it may belong or pass to the host, and that charge may not be stable. Only the nearest neighbours are listed, so longer bonds may be left out. In such a compound of W, HSE06's gap may be too wide as well as too narrow, and the levels' depths err with it. The edges' error also passes into the formation energies of charged states, and of those with a shallow or localised carrier.", "With two or more holes, this defect may have a lower structure than the search found, since the atoms around it can then bond or move in more ways than were tried. So the values that this is likeliest to change aren't given, and the others are for the structures that were found."]}, "run_times": {"this_property": ["Our DFT code, r²SCAN single point (10 atoms, 4×4×4 k-mesh): 9 s on 4 vCPUs (AMD EPYC).", "Our DFT code, HSE06 single point with band energies (10 atoms, 3×3×3 k-mesh, bands at 5 k-points): 32 s on 16 vCPUs (AMD EPYC).", "Our DFT code, r²SCAN single point with band energies (10 atoms, 5×5×5 k-mesh, bands at 4 k-points): 13 s on 4 vCPUs (AMD EPYC).", "Our DFT code, r²SCAN DFPT Γ-point phonons, permittivity and Born charges with their ground state (10 atoms, 4×4×4 k-mesh, further k-points of its own for the field's response): 24 s on 16 vCPUs (AMD EPYC).", "pydefect, finite-size charge corrections, 20 runs: 2 to 3 s each on 4 vCPUs (Intel Xeon), summing to 43 s.", "Our DFT code, r²SCAN single point, 6 runs (60 atoms, 1 k-point): from 15 s (charged cell) to 92 s on 4 vCPUs (Intel Xeon), summing to 3.4 min.", "Its runs, timed or not, include those on the perfect crystal, and any on an element, but not those behind its hull of competing phases."]}}